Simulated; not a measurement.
{"material": "RuAl(110) on Al₂O₃(0001) (corundum structure)", "family": "metal films on oxides and halides", "design": {"metal": "RuAl(110)", "substrate": "Al2O3(0001)"}, "interface": "RuAl(110) on Al₂O₃(0001) (corundum structure)", "metal_structure": "caesium chloride", "model": "A clean film on a clean face, at 0 K. It is strained to a common cell with at least six of its atoms to a layer, and never to a smaller one or a multiple of that, even where the two lattices match, so it usually meets the face at many different sites. The work of adhesion is the work to part them, or twice the metal's surface energy if that is less. The contact angle follows from it by the Young–Dupré equation.", "method": "r²SCAN+rVV10 with PAW at 450 eV, in the DFT code. The learned potential PET-MAD searched for the face's reconstruction and the film's placing, and DFT relaxed the lowest that it found, with the ceramic's lower half held and the film's outer layers rigid. There is no dipole correction. Each material's crystal and surface energy, and an insulator's band edges, were calculated once beforehand, and aren't among this design's timed runs.", "check_against_measurements": {"summary": "The work of adhesion was compared with published wetting, mostly read at second hand (Harding 1970, Ogino 1973, Li 1992, Gladkikh 2015, and others). Nearly all is of liquid drops, whose works were divided by 0.78, the median ratio of the liquids' measured tensions to the calculated surface energies. On 46 pairs, changes were 0.73 J/m² off, against 0.84 for predicting none, but changes of substrate alone were no better than predicting none, and Fe, Co and Ni on silica came out about 1 J/m² too low. So the least change is supported only for a change of metal. A single contact angle, fitted to all pairs, does better, at 0.60. Pairs that reacted in the laboratory were left out, though some are allowed here, such as Ti on MgO. The angle was not scored, and the height and the barrier are unchecked. Three pairs that were found later, on Y₂O₃ and BaTiO₃, were missed by 0.4 to 0.6 J/m², and leave those figures nearly as they are. Only 16 of the listed crystals were compared, so the rest are unchecked, as are films of Sb, Bi and compounds.", "properties": {"work of adhesion": {"bar": "missed, with an error in a change of 0.73 J/m² where at most 0.45 was allowed, and 73% of signs right where 80% were needed", "least_change_taken_as_resolved": "0.8 J/m²"}}, "failed": {"a work of adhesion's change between two substrates": "an error in a change of 0.68 J/m², against a bar of 0.45 and 0.60 for predicting no change"}}, "warnings": ["The film is perfectly ordered, and none of its elements is let gather at a face. Its contact angle is only formal."], "work_of_adhesion_J_per_m2": 1.38, "work_to_part_J_per_m2": 1.38, "work_to_part_before_sides_relax_J_per_m2": 2.13, "work_to_part_by_PET_MAD_J_per_m2": 1.07, "given_back_as_sides_relax_J_per_m2": {"film": 0.29, "ceramic": 0.46}, "contact_angle_degrees": 119, "metal_surface_energy_J_per_m2": 2.7, "ceramic_surface_energy_mean_of_both_faces_J_per_m2": 2.13, "first_layer_above_highest_ceramic_atom_angstrom": 2.02, "first_layer_to_nearest_ceramic_atom": {"Al–Al": {"least_angstrom": 2.81, "mean_angstrom": 2.92, "film_atoms": 6, "film_atoms_near_the_least": 6, "near_means_within_angstrom": 0.35}, "Al–O": {"least_angstrom": 2.03, "mean_angstrom": 2.58, "film_atoms": 6, "film_atoms_near_the_least": 2, "near_means_within_angstrom": 0.35}, "Ru–Al": {"least_angstrom": 2.42, "mean_angstrom": 2.59, "film_atoms": 6, "film_atoms_near_the_least": 5, "near_means_within_angstrom": 0.35}, "Ru–O": {"least_angstrom": 2.39, "mean_angstrom": 2.84, "film_atoms": 6, "film_atoms_near_the_least": 3, "near_means_within_angstrom": 0.35}}, "in_the_top_angstrom_of_a_cell_of_the_bare_face": "1 Al and 3 O", "area_angstrom2": 78.2, "film_principal_strains": [0.0642, -0.0225], "angle_as_laid_between_film_shortest_in_plane_bond_and_face_shortest_repeat_degrees": 7.6, "k_mesh": [3, 3, 1], "electron_barrier_with_HSE06_edges_eV": 5.07, "ceramic_HSE06_gap_on_its_mesh_eV": 8.16, "barrier_range_over_the_middle_atoms_eV": 0.34, "barrier_definition": "The bulk's HSE06 conduction edge, lined up on the electrostatic potential at the slab's middle atoms, less the slab's r²SCAN+rVV10 Fermi level. The range is the span of those atoms' line-ups. That span is between single sites of a thin, relaxed slab, and isn't the mean's error. In 173 test designs the innermost atoms alone moved the mean by at most about 0.25 eV.", "bulk_HSE06_and_r2SCAN_edges_seconds_on_16_CPUs": 27, "crystals": ["RuAl is indexed in Pm-3m, with a = 2.977 Å, as DFT relaxed it. It started from the Crystallography Open Database's entry 1527371, which PET-MAD relaxed first."], "structure_relaxed_by_PET_MAD": {"cell_angstrom": [[0.0, 8.231, 0.0], [-9.504, 0.0, 0.0], [0.0, 0.0, 26.485]], "elements": ["Al", "Al", "Al", "Al", "O", "O", "O", "O", "O", "O", "O", "O", "O", "O", "O", "O", "Al", "Al", "Al", "Al", "Al", "Al", "Al", "Al", "O", "O", "O", "O", "O", "O", "O", "O", "O", "O", "O", "O", "Al", "Al", "Al", "Al", "Al", "Al", "Al", "Al", "O", "O", "O", "O", "O", "O", "O", "O", "O", "O", "O", "O", "Al", "Al", "Al", "Al", "Al", "Al", "Al", "Al", "O", "O", "O", "O", "O", "O", "O", "O", "O", "O", "O", "O", "Al", "Al", "Al", "Al", "Al", "Al", "Al", "Al", "Al", "Al", "Ru", "Ru", "Ru", "Ru", "Ru", "Ru", "Al", "Al", "Al", "Al", "Al", "Al", "Ru", "Ru", "Ru", "Ru", "Ru", "Ru", "Al", "Al", "Al", "Al", "Al", "Al", "Ru", "Ru", "Ru", "Ru", "Ru", "Ru", "Al", "Al", "Al", "Al", "Al", "Al", "Ru", "Ru", "Ru", "Ru", "Ru", "Ru"], "positions_angstrom": [[-4.754, 2.741, 5.5], [-7.13, 6.857, 5.5], [-0.002, 2.741, 5.5], [-2.378, 6.857, 5.5], [-0.876, 1.307, 5.658], [-3.252, 5.422, 5.658], [-5.628, 1.307, 5.658], [-8.004, 5.422, 5.658], [-3.074, 2.702, 5.659], [-5.45, 6.817, 5.659], [-7.826, 2.702, 5.659], [-0.698, 6.817, 5.659], [-3.183, 0.101, 5.658], [-5.559, 4.216, 5.658], [-7.935, 0.101, 5.658], [-0.807, 4.216, 5.658], [-4.754, 8.229, 6.536], [-7.13, 4.114, 6.536], [-0.002, 8.229, 6.536], [-2.378, 4.114, 6.536], [-2.378, 1.37, 6.803], [-4.754, 5.486, 6.803], [-7.13, 1.37, 6.803], [-0.002, 5.486, 6.803], [-1.479, 8.226, 7.804], [-3.855, 4.111, 7.804], [-6.231, 8.226, 7.804], [-8.607, 4.111, 7.804], [-6.387, 2.836, 7.804], [-8.763, 6.952, 7.804], [-1.635, 2.836, 7.804], [-4.011, 6.952, 7.804], [-4.017, 1.281, 7.804], [-6.393, 5.396, 7.804], [-8.77, 1.281, 7.804], [-1.641, 5.396, 7.804], [-4.752, 2.744, 8.661], [-7.128, 6.859, 8.661], [0.0, 2.744, 8.661], [-2.376, 6.859, 8.661], [-4.758, 0.001, 9.149], [-7.123, 4.116, 9.156], [-0.003, -0.001, 9.149], [-2.378, 4.115, 9.15], [-3.279, 2.742, 9.997], [-5.672, 6.868, 9.994], [-8.038, 2.751, 10.008], [-0.9, 6.844, 9.968], [-5.464, 4.023, 9.992], [-7.871, 8.141, 10.023], [-0.742, 4.02, 10.008], [-3.11, 8.13, 9.957], [-5.502, 1.463, 9.989], [-7.881, 5.578, 9.997], [-0.73, 1.476, 9.982], [-3.125, 5.576, 9.993], [-2.387, 1.354, 10.956], [-4.756, 5.492, 10.98], [-7.126, 1.385, 10.985], [-0.015, 5.499, 10.97], [-4.737, 2.745, 11.262], [-7.132, 6.849, 11.257], [-0.013, 2.725, 11.25], [-2.398, 6.87, 11.225], [-3.9, 1.392, 12.111], [-6.255, 5.518, 12.102], [-8.624, 1.454, 12.207], [-1.516, 5.584, 12.134], [-1.656, 0.04, 12.055], [-4.005, 4.132, 12.233], [-6.46, 0.023, 12.228], [-8.864, 4.142, 12.206], [-1.583, 2.606, 12.156], [-3.976, 6.775, 12.112], [-6.326, 2.656, 12.102], [-8.684, 6.736, 12.187], [-4.765, 8.223, 12.657], [-7.145, 4.108, 12.594], [-0.015, 8.222, 12.614], [-2.288, 4.118, 12.624], [-1.902, 10.338, 14.663], [-1.897, 14.332, 14.731], [-5.073, 10.258, 14.785], [-5.077, 14.412, 14.741], [-8.241, 10.208, 14.623], [-8.254, 14.457, 14.67], [-0.192, 12.338, 14.628], [-0.389, 8.227, 14.998], [-3.649, 12.342, 14.672], [-3.392, 8.22, 14.784], [-6.671, 12.335, 14.957], [-6.589, 8.22, 14.61], [-1.9, 12.335, 16.751], [-1.971, 8.221, 16.928], [-5.027, 12.336, 16.9], [-5.064, 8.221, 16.784], [-8.301, 12.336, 16.847], [-8.176, 8.222, 16.84], [-0.325, 10.302, 16.769], [-0.324, 14.374, 16.787], [-3.475, 10.298, 16.789], [-3.485, 14.378, 16.792], [-6.666, 10.265, 16.786], [-6.659, 14.411, 16.785], [-1.907, 10.281, 18.88], [-1.907, 14.396, 18.88], [-5.075, 10.281, 18.88], [-5.075, 14.396, 18.88], [-8.243, 10.281, 18.88], [-8.243, 14.396, 18.88], [-0.322, 12.338, 18.88], [-0.322, 8.223, 18.88], [-3.491, 12.338, 18.88], [-3.491, 8.223, 18.88], [-6.659, 12.338, 18.88], [-6.659, 8.223, 18.88], [-1.907, 12.338, 20.985], [-1.907, 8.223, 20.985], [-5.075, 12.338, 20.985], [-5.075, 8.223, 20.985], [-8.243, 12.338, 20.985], [-8.243, 8.223, 20.985], [-0.322, 10.281, 20.985], [-0.322, 14.396, 20.985], [-3.491, 10.281, 20.985], [-3.491, 14.396, 20.985], [-6.659, 10.281, 20.985], [-6.659, 14.396, 20.985]]}, "structure_relaxed_by_DFT": {"cell_angstrom": [[0.0, 8.231, 0.0], [-9.504, 0.0, 0.0], [0.0, 0.0, 26.485]], "elements": ["Al", "Al", "Al", "Al", "O", "O", "O", "O", "O", "O", "O", "O", "O", "O", "O", "O", "Al", "Al", "Al", "Al", "Al", "Al", "Al", "Al", "O", "O", "O", "O", "O", "O", "O", "O", "O", "O", "O", "O", "Al", "Al", "Al", "Al", "Al", "Al", "Al", "Al", "O", "O", "O", "O", "O", "O", "O", "O", "O", "O", "O", "O", "Al", "Al", "Al", "Al", "Al", "Al", "Al", "Al", "O", "O", "O", "O", "O", "O", "O", "O", "O", "O", "O", "O", "Al", "Al", "Al", "Al", "Al", "Al", "Al", "Al", "Al", "Al", "Ru", "Ru", "Ru", "Ru", "Ru", "Ru", "Al", "Al", "Al", "Al", "Al", "Al", "Ru", "Ru", "Ru", "Ru", "Ru", "Ru", "Al", "Al", "Al", "Al", "Al", "Al", "Ru", "Ru", "Ru", "Ru", "Ru", "Ru", "Al", "Al", "Al", "Al", "Al", "Al", "Ru", "Ru", "Ru", "Ru", "Ru", "Ru"], "positions_angstrom": [[-4.754, 2.741, 5.5], [-7.13, 6.857, 5.5], [-0.002, 2.741, 5.5], [-2.378, 6.857, 5.5], [-0.876, 1.307, 5.658], [-3.252, 5.422, 5.658], [-5.628, 1.307, 5.658], [-8.004, 5.422, 5.658], [-3.074, 2.702, 5.659], [-5.45, 6.817, 5.659], [-7.826, 2.702, 5.659], [-0.698, 6.817, 5.659], [-3.183, 0.101, 5.658], [-5.559, 4.216, 5.658], [-7.935, 0.101, 5.658], [-0.807, 4.216, 5.658], [-4.754, 8.229, 6.536], [-7.13, 4.114, 6.536], [-0.002, 8.229, 6.536], [-2.378, 4.114, 6.536], [-2.378, 1.37, 6.803], [-4.754, 5.486, 6.803], [-7.13, 1.37, 6.803], [-0.002, 5.486, 6.803], [-1.479, 8.226, 7.804], [-3.855, 4.111, 7.804], [-6.231, 8.226, 7.804], [-8.607, 4.111, 7.804], [-6.387, 2.836, 7.804], [-8.763, 6.952, 7.804], [-1.635, 2.836, 7.804], [-4.011, 6.952, 7.804], [-4.017, 1.281, 7.804], [-6.393, 5.396, 7.804], [-8.77, 1.281, 7.804], [-1.641, 5.396, 7.804], [-4.752, 2.744, 8.661], [-7.128, 6.859, 8.661], [0.0, 2.744, 8.661], [-2.376, 6.859, 8.661], [-4.757, 0.002, 9.121], [-7.123, 4.118, 9.139], [-0.006, 0.0, 9.134], [-2.381, 4.119, 9.127], [-3.272, 2.748, 9.997], [-5.679, 6.878, 9.981], [-8.047, 2.745, 10.01], [-0.904, 6.846, 9.96], [-5.463, 4.027, 9.981], [-7.878, 8.16, 10.026], [-0.752, 4.017, 10.019], [-3.112, 8.135, 9.941], [-5.497, 1.467, 9.975], [-7.883, 5.586, 9.984], [-0.724, 1.478, 10.004], [-3.125, 5.576, 9.984], [-2.396, 1.351, 10.936], [-4.763, 5.5, 10.957], [-7.11, 1.39, 10.955], [-0.008, 5.505, 10.96], [-4.746, 2.755, 11.247], [-7.138, 6.86, 11.242], [-0.011, 2.736, 11.252], [-2.399, 6.874, 11.203], [-3.908, 1.399, 12.082], [-6.26, 5.532, 12.076], [-8.634, 1.47, 12.296], [-1.51, 5.598, 12.116], [-1.671, 0.046, 12.034], [-4.007, 4.142, 12.21], [-6.465, 0.038, 12.208], [-8.847, 4.149, 12.189], [-1.586, 2.596, 12.191], [-3.978, 6.783, 12.07], [-6.349, 2.671, 12.064], [-8.698, 6.753, 12.152], [-4.765, 8.223, 12.613], [-7.124, 4.132, 12.624], [-0.063, 8.188, 12.669], [-2.295, 4.139, 12.569], [-1.875, 10.358, 14.49], [-1.804, 14.288, 14.694], [-5.005, 10.219, 14.753], [-5.097, 14.382, 14.708], [-8.245, 10.114, 14.248], [-8.245, 14.477, 14.648], [-0.113, 12.311, 14.617], [-0.333, 8.255, 15.069], [-3.614, 12.342, 14.641], [-3.328, 8.167, 14.75], [-6.693, 12.261, 15.011], [-6.567, 8.21, 14.59], [-1.86, 12.303, 16.709], [-1.985, 8.175, 16.918], [-4.943, 12.301, 16.879], [-5.045, 8.19, 16.76], [-8.33, 12.309, 16.856], [-8.06, 8.185, 16.822], [-0.301, 10.248, 16.691], [-0.292, 14.363, 16.773], [-3.424, 10.258, 16.741], [-3.453, 14.348, 16.755], [-6.636, 10.27, 16.733], [-6.626, 14.341, 16.756], [-1.874, 10.248, 18.839], [-1.874, 14.364, 18.839], [-5.043, 10.248, 18.839], [-5.043, 14.364, 18.839], [-8.211, 10.248, 18.839], [-8.211, 14.364, 18.839], [-0.29, 12.306, 18.839], [-0.29, 8.19, 18.839], [-3.458, 12.306, 18.839], [-3.458, 8.19, 18.839], [-6.627, 12.306, 18.839], [-6.627, 8.19, 18.839], [-1.874, 12.306, 20.944], [-1.874, 8.19, 20.944], [-5.043, 12.306, 20.944], [-5.043, 8.19, 20.944], [-8.211, 12.306, 20.944], [-8.211, 8.19, 20.944], [-0.29, 10.248, 20.944], [-0.29, 14.364, 20.944], [-3.458, 10.248, 20.944], [-3.458, 14.364, 20.944], [-6.627, 10.248, 20.944], [-6.627, 14.364, 20.944]]}, "notes_on_the_results": {"warnings": ["The ceramic's top, from which the height is taken, is at its highest Al, and 0.39 Å above the bare face's. Of the atoms in its outer 1 Å, 4 of 4 Al have risen by 0.29 to 0.39 Å and 1 of 12 O has risen by 0.16 Å. The rest have kept their heights within 0.1 Å."]}, "run_times": ["search of a film's placings with PET-MAD (128 atoms): 67 s on 16 vCPUs (AMD EPYC).", "r²SCAN+rVV10 relaxation of a slab, 5 runs (48 to 128 atoms): 48 to 382 s each on 16 vCPUs (AMD EPYC, Intel Xeon).", "r²SCAN+rVV10 levels of a slab (128 atoms): 94 s on 16 vCPUs (AMD EPYC)."]}